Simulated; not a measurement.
{"formula": "Sc5HfPt6", "space_group": "Immm", "property": "plasma frequency and Fermi velocity", "method": {"name": "r²SCAN", "program": "The DFT code and BoltzTraP2 26.3.1", "known_error": "In our tests on 28 metals, its plasma frequencies missed the measured ones by 13% in the median and were mostly too high, most of all in the magnets Fe and FeSn, at 1.7 and 2.6 times the measured."}, "notes": ["BoltzTraP2 interpolated the bands from 8410 irreducible k-points. The sums over the Fermi surface are at 300 K, without spin–orbit coupling. The plasma frequency is Drude's, unscreened. All electrons are taken to have one mean free path λ, which isn't calculated. Correlations that make electrons heavier are left out."], "values": {"plasma_frequency_eV": 6.21, "rms_fermi_velocity_1e5_m_per_s": 6.51, "resistivity_times_mean_free_path_1e-16_ohm_m2": 8.89, "lowest_plasma_frequency_eV": 5.73, "highest_plasma_frequency_eV": 6.55, "resistivity_times_mean_free_path_along_best_axis_1e-16_ohm_m2": 8.07, "resistivity_times_mean_free_path_along_worst_axis_1e-16_ohm_m2": 10.3}, "structure": {"cell": {"a": 4.644, "b": 6.625, "c": 13.955}, "sites": [["Sc", "2a", 0, 0, 0], ["Sc", "4i", 0, 0, 0.3293], ["Sc", "4j", 0.5, 0, 0.166], ["Hf", "2d", 0.5, 0, 0.5], ["Pt", "4h", 0, 0.2379, 0.5], ["Pt", "8l", 0, 0.2534, 0.1617]], "relaxed_in": "r²SCAN", "starting_structure": "a calculated one from the Alexandria database"}, "ground_state": {"method": "r²SCAN", "program": "dft", "energy_above_hull_meV_per_atom": 42, "magnetic_order": "none"}, "notes_on_the_results": {"notes": ["The plasma frequency is 6.55 eV along b, 6.31 along a and 5.73 along c, with a root mean square of 6.21. On their own k-mesh, these sums have 0.62 states per eV and atom at the Fermi level.", "The resistivity times λ is 8.07 × 10⁻¹⁶ Ω m² along b, 8.63 along a and 10.3 along c, with a harmonic mean of 8.89."]}, "run_times": {"this_property": ["r²SCAN single point with band energies, 22 runs (12 atoms, 192 k-points): from 10 s (bands at 66 k-points) to 44 s (bands at 934 k-points) on 16 vCPUs (AMD EPYC), summing to 12 min.", "BoltzTraP2, band interpolation and Boltzmann transport, 5 runs (12 atoms, 9 bands): from 9 s (66 irreducible k-points) to 48 s (2,800 irreducible k-points) on 4 vCPUs (Intel Xeon), summing to 90 s.", "BoltzTraP2, band interpolation and Boltzmann transport (12 atoms, 9 bands, 8,410 irreducible k-points): 3.5 min on 32 vCPUs (AMD EPYC).", "Together these used 5.2 vCPU-hours."]}}